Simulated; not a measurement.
{"formula": "BaLaCuTe2Se", "space_group": "Cmcm", "property": "electric field gradients and quadrupole couplings", "method": {"name": "r²SCAN+rVV10", "program": "dft", "known_error": "In our tests on 74 crystals, 83 quadrupole couplings of various elements lay typically 10% from the measured ones, and within 25% four times in five, though small ones can be far off."}, "notes": ["The gradients are for atoms at rest. Vzz is the tensor's principal value of largest size. A coupling is the size of eQVzz/h, for the isotope's tabulated quadrupole moment Q (Stone, IAEA, INDC(NDS)-0833, 2021).", "Spin–orbit coupling is left out, which can move the gradients at and beside Te. In our tests it moved some heavy elements' by next to nothing, and Bi's in Bi₂Se₃ by over half.", "The remaining notes are on the crystal's structure and ground state.", "r²SCAN+rVV10 puts Cu's and Ag's filled d levels too high, so such a compound's gap is typically 0.6 to 1.1 eV too narrow, and can close.", "With spin–orbit coupling a gap in r²SCAN+rVV10 is usually too narrow, so it needn't be nearer the real one than the gap without."], "caution": "Some of these results are doubtful; see the notes after them.", "structure": {"cell": {"a": 4.448, "b": 14.692, "c": 11.268}, "sites": [["Ba", "4c", 0, 0.272, 0.25], ["La", "4a", 0, 0, 0], ["Cu", "4c", 0, 0.5324, 0.25], ["Te", "8f", 0, 0.3542, 0.5698], ["Se", "4c", 0, 0.9379, 0.25]], "relaxed_in": "r²SCAN+rVV10", "starting_structure": "a calculated one from the Open Quantum Materials Database"}, "values": {"sites": {"Ba": {"Vzz_1e21_V_per_m2": 1.81, "asymmetry": 0.82, "isotope": "137Ba", "quadrupole_coupling_size_MHz": 10.3, "highest_NQR_line_MHz": 5.7}, "La": {"Vzz_1e21_V_per_m2": -3.9, "asymmetry": 0.07, "isotope": "139La", "quadrupole_coupling_size_MHz": 19.4, "highest_NQR_line_MHz": 4.16}, "Cu": {"Vzz_1e21_V_per_m2": -1.15, "asymmetry": 0.33, "Vzz_axis": "along c", "isotope": "63Cu", "quadrupole_coupling_size_MHz": 6.11, "highest_NQR_line_MHz": 3.11}, "Te": {"Vzz_1e21_V_per_m2": 15.4, "asymmetry": 0.32}, "Se": {"Vzz_1e21_V_per_m2": 13.1, "asymmetry": 0.8}}}, "ground_state": {"method": "r²SCAN+rVV10", "program": "dft", "energy_above_hull_meV_per_atom": 7, "magnetic_order": "none"}, "notes_on_the_results": {"notes": ["By Löwdin's projections, Cu's d orbitals hold 9.82 electrons, and dxy + dx²−y² − (dxz + dyz)/2 − dz² is +0.02, with z along the axis of Vzz. These counts move charge from anions to cations, so they compare only between sites with like neighbours, and to about 0.03 electron. A positive imbalance makes Vzz more positive, but uneven p orbitals, which aren't counted, often outweigh it.", "Where the asymmetry is near 1, Vzz's sign and axis say little."]}, "run_times": {"this_property": ["r²SCAN+rVV10 single point with electric field gradients (12 atoms, 120 k-points): 37 s on 4 vCPUs (AMD EPYC).", "r²SCAN+rVV10 single point (12 atoms, 120 k-points): 46 s on 4 vCPUs (AMD EPYC).", "Together these used 5.5 vCPU-minutes."]}}